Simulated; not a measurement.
{"formula": "NbAg2Zn3", "space_group": "P4/mmm", "property": "Bader charges", "method": {"name": "r²SCAN, with Bader's analysis of the density", "program": "our DFT code", "known_error": "In our tests on over 100 crystals, our DFT code's and VASP's mean charges of an element differed by 0.01 e in the median, and by about 0.3 e at most, in perchlorates, where our DFT code's match a calculation with all the electrons."}, "notes": ["Sites are numbered by element in the order of the structure's list, and are given only where an element's atoms differ by 0.05 e or more.", "A Bader charge is not an oxidation state: in a salt it's usually smaller, and in an alloy it also counts how the atoms share the space.", "Our own script averages the atoms' charges, and gives any maximum of the density on a bond between two like atoms of a non-metal or metalloid to those atoms.", "Electrons between the atoms, as in an electride, count as an atom's unless the density has a maximum there."], "values": {"mean_charges_e": {"Nb": 0.56, "Ag": -0.25, "Zn": -0.02}, "charges_of_unlike_sites_e": {"Zn1": 0.26, "Zn2": -0.16}, "mean_basin_volumes_Å3": {"Nb": 16.4, "Ag": 17.5, "Zn": 14.2}}, "structure": {"cell": {"a": 2.841, "c": 11.664}, "sites": [["Nb", "1a", 0, 0, 0], ["Ag", "2g", 0, 0, 0.3359], ["Zn", "1d", 0.5, 0.5, 0.5], ["Zn", "2h", 0.5, 0.5, 0.1706]], "relaxed_in": "r²SCAN", "starting_structure": "a calculated one from the Alexandria database"}, "ground_state": {"method": "r²SCAN", "program": "our DFT code", "energy_above_hull_meV_per_atom": 71, "magnetic_order": "none"}, "run_times": {"this_property": ["Our DFT code, r²SCAN single point with Bader charges (6 atoms, 864 k-points): 18 s on 4 vCPUs (AMD EPYC)."]}}